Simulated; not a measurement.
{"formula": "Cs2NpBr5Cl", "space_group": "I4mm", "property": "orbital make-up of the electronic states", "method": {"name": "r²SCAN+U (U = 1 eV on Np), with Löwdin's projections of the states", "program": "dft", "known_error": "We haven't tested it with a U on an f shell, and without a U another choice of orbitals often changes a share by 10 to 60% of itself, and typically moves a centre by 0.1 eV, or by 0.3 for an early metal's d and 0.7 for a metal's p."}, "notes": ["The DFT code projects the states on free atoms' orbitals, made orthogonal by Löwdin's method, and our own script averages over energy, so counts and shares are approximate.", "A shell's centre is the mean energy of the middle 80% of its filled states, over all its element's atoms, and its marks are the means around their 10% and 90% points. Its count includes its share of the bonds, so a formally empty shell has one too.", "Energies are from the valence-band top, and states are counted down to −12 eV, or −17 for Cs 5p, Np 6d, Br 4p and Cl 3p. A shell may have gaps between its marks, so its centre is a mean and needn't be a level. Weight in a distant band can pull a mark far out, and the centre too.", "The U lowers the filled states of the shell that it acts on and raises the empty ones, so these figures depend on its size.", "In reality the 5f states of Np are much changed by spin–orbit coupling and by correlation, which are left out, so their figures are only a rough guide.", "The shares of the highest filled and the lowest empty state are means over any states that are degenerate with them. Those within 0.3 eV can differ, since a flatter band nearby can outweigh that state.", "The rest of the states lies in shells that aren't named, such as most elements' outer s, or in no orbital, as between the atoms. Most metals' empty p shells aren't projected on, so their neighbours' counts and shares take in part of that weight.", "The empty d shell of Cs isn't projected on, so the other atoms' shares take in part of that weight.", "The d shell of Np is wide enough to take in part of the neighbours' states, so its weight in the filled states can be too high.", "These states are calculated without spin–orbit coupling, which would split Br 4p and Cs 5p.", "The remaining notes are on the crystal's structure and ground state.", "The ground state's moments on neptunium are the spins alone, without the orbital moments that spin–orbit coupling brings. The real moments on neptunium, and their order, may be quite different, or they may vanish.", "With spin–orbit coupling a gap in r²SCAN+U is usually too narrow, so it needn't be nearer the real one than the gap without.", "r²SCAN+U can choose the wrong magnetic order, or give one to a crystal that really has none."], "caution": "The crystal's structure or ground state is in some doubt; see the notes after the results.", "values": {"filled_shells": {"Cs 5p": {"electrons_per_atom": 6.0, "centre_eV": -6.62, "lower_mark_eV": -6.7, "upper_mark_eV": -6.6}, "Np 6d": {"electrons_per_atom": 2.3, "centre_eV": null, "lower_mark_eV": null, "upper_mark_eV": -1.4}, "Np 5f": {"electrons_per_atom": 3.8, "centre_eV": -0.74, "lower_mark_eV": -1.5, "upper_mark_eV": -0.1}, "Br 4p": {"electrons_per_atom": 5.4, "centre_eV": -1.12, "lower_mark_eV": -2.1, "upper_mark_eV": -0.3}, "Cl 3p": {"electrons_per_atom": 5.4, "centre_eV": -1.76, "lower_mark_eV": -2.5, "upper_mark_eV": -0.7}}, "shares_within_0.3_eV_of_the_valence_band_top_percent": {"Br 4p": 63, "Np 5f": 32, "Cl 3p": 4, "the rest": 1}, "shares_within_0.3_eV_of_the_conduction_band_bottom_percent": {"Np 5f": 83, "Br 4p": 13, "Cl 3p": 2, "the rest": 1}, "shares_of_the_highest_filled_state_percent": {"Br 4p": 55, "Np 5f": 41, "Cl 3p": 3, "the rest": 1}, "shares_of_the_lowest_empty_state_percent": {"Np 5f": 86, "Br 4p": 10, "Cl 3p": 2, "the rest": 2}}, "structure": {"cell": {"a": 7.887, "c": 11.076}, "sites": [["Cs", "4b", 0, 0.5, 0], ["Np", "2a", 0, 0, 0.2484], ["Br", "2a", 0, 0, 0.4985], ["Br", "8c", 0.2485, 0.2485, 0.2503], ["Cl", "2a", 0, 0, 0.014]], "relaxed_in": "r²SCAN+U (U = 1 eV on Np)", "starting_structure": "a calculated one from the Alexandria database"}, "ground_state": {"method": "r²SCAN+U", "program": "dft", "energy_above_hull_meV_per_atom": 2, "magnetic_order": "antiferromagnetic", "kind_of_order_is_decided_in_this_method": false}, "notes_on_the_results": {"notes": ["Part of Np 6d lies far down, among the s bands, which pull its lower mark down to −13.5 eV, and can pull its centre too, which comes out at −3.67 eV, so neither is given as a value.", "The highest energy at which Cs 5p holds most of the states is −6.53 eV, and the next band begins 3.65 eV above that.", "The remaining notes are on the crystal's structure and ground state.", "The magnetic order is undecided, since the lowest states are too close to rank with confidence. The spins lie 7.9 Å or more apart and hardly couple, so they would be paramagnetic at all but the lowest temperatures.", "The gap depends on the order: in r²SCAN+U and on the same k-points, another state, with a net moment of 3.0 μB per formula unit, has a gap that is 0.14 eV narrower.", "The electrons with a U may settle in several states, and this is the lowest that a search found in this cell."]}, "run_times": {"this_property": ["r²SCAN+U single point with density of states (18 atoms, 48 k-points, 245-point k-mesh for the density of states, spin-polarised): 3.9 min on 16 vCPUs (Intel Xeon)."]}}